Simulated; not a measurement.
{"formula": "V5Mn4Ru", "space_group": "P4/mmm", "property": "magnetocrystalline anisotropy and orbital moments", "method": {"name": "r²SCAN with spin–orbit coupling, in the projected form, by second variation, summed by tetrahedra", "program": "dft", "known_error": "On 20 ferromagnetic metals in our tests, given their measured structures and orders, it had the measured easy direction for 16 and the anisotropy constant within a factor of two for 10, but another order can reverse its sign. r²SCAN has no unique form for spins that can tilt. On 60 random magnets with small cells, in the DFT code but with smearing, older PAW data and coarser k-meshes, the spin–orbit part in its multicollinear form, which we trust less, differed from the projected form's by a median of 21%, and had the other sign for 6. In the projected form, second variation came within 10% of self-consistent runs for 56 of the 58 of those that had both."}, "notes": ["The anisotropy is for 0 K, and includes the dipolar energy. We haven't tested the orbital moments against measurements.", "The remaining notes are on the crystal's structure and ground state.", "r²SCAN can give a metal moments that are too large, or that the real one lacks, and can choose the wrong order.", "r²SCAN's large moments on V made several metals' volumes over 5% too large in our tests."], "structure": {"cell": {"a": 2.983, "c": 14.943}, "sites": [["V", "1a", 0, 0, 0], ["V", "2g", 0, 0, 0.1994], ["V", "2g", 0, 0, 0.3979], ["Mn", "2h", 0.5, 0.5, 0.0994], ["Mn", "2h", 0.5, 0.5, 0.2978], ["Ru", "1d", 0.5, 0.5, 0.5]], "relaxed_in": "r²SCAN", "starting_structure": "a calculated one from the Open Quantum Materials Database"}, "values": {"anisotropy_constant_MJ_per_m3": 0.11, "anisotropy_energy_meV_per_magnetic_atom": 0.0099, "easy_axis": "c", "direction_is_clear_of_the_k_point_error": true, "orbital_moments_μB": {"spins along c": {"V1": -0.024, "V2": -0.023, "V3": -0.018, "Mn1": 0.01, "Mn2": 0.012, "Ru": 0.032}, "spins along a": {"V1": -0.024, "V2": -0.024, "V3": -0.023, "Mn1": 0.01, "Mn2": 0.011, "Ru": 0.03}}}, "ground_state": {"method": "r²SCAN", "program": "dft", "energy_above_hull_meV_per_atom": 9, "magnetic_order": "ferrimagnetic"}, "notes_on_the_results": {"notes": ["In the calculated order, spins are opposed in all of the Mn2–V2 pairs at 2.57 Å and in all of the Mn1–V1 pairs at 2.58 Å. An element's sites are numbered as they come in the structure. The real crystal's pattern can be another.", "Spin–orbit coupling is added to the collinear state by second variation. In r²SCAN the spin moments within atomic spheres are V1 −2.01, V2 −1.98, V3 −1.56, Mn1 2.67, Mn2 2.75, Ru 0.52 μB. The magnetic atoms are taken to be those of V1, V2, V3, Mn1 and Mn2.", "The easy axis is c. Spins at right angles to it, along a, cost 0.0099 meV per magnetic atom more, so K = 0.108 MJ/m³, to within about 0.018 from the k-points and how they are summed.", "In meV per magnetic atom, the energy along a less that along c is made of +0.0167 from spin–orbit coupling in second variation with smearing, −0.0034 from removing the smearing and −0.0034 from the dipolar fields between the atoms (without a sample's shape). Half the change in each element's spin–orbit energy is V −0.0062, Mn −0.0054, Ru +0.0282. That splits what two elements cause together equally between them, and would add up to the first part if second order were exact.", "Orbital moments are means over a site's atoms, projected on orthogonalised (Löwdin) atomic orbitals, in second variation, and positive where parallel to the atom's spin.", "The dipolar part is summed over the spin density of the run without spin–orbit coupling. It leaves out each atom's field on itself, taking an atom to be all the points that lie nearest to it. With touching spheres as the atoms, it would be −0.0033 meV per magnetic atom, in place of −0.0034.", "In its projected form, r²SCAN sees the spin density only along the direction that is being tested, so a tilt of the spins away from that direction has no exchange field.", "The finest k-mesh has 4,056 points. The directions' energies are summed on it by tetrahedra, which have no smearing but converge more slowly with the k-mesh. The density, the spin and orbital moments and the elements' shares have a Gaussian smearing of 0.1 eV. The PAW data and the cutoff, of 528 eV, are the defaults of the DFT code."]}, "run_times": {"this_property": ["r²SCAN single point (10 atoms, 507 k-points, spin-polarised): 20 s on 4 vCPUs (Intel Xeon).", "NumPy and SciPy, dipolar sum over the spin density: 4 s on 4 vCPUs (Intel Xeon).", "r²SCAN single point with force-theorem magnetic anisotropy, continued from the converged state (10 atoms, 507 k-points, 4,056-point k-mesh for the non-self-consistent bands, spin-polarised): 3.7 min on 4 vCPUs (Intel Xeon).", "Together these used 16 vCPU-minutes."]}}